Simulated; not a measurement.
{"formula": "CsK4I5", "space_group": "Immm", "property": "refractive index and optical absorption", "method": {"name": "r²SCAN with spin–orbit coupling, by independent particles, with the shift that would give HSE06's gap without the coupling, and without excitons, local fields or phonons", "program": "dft", "known_error": "In our tests it missed 15 measured gaps of compounds of Tl, Pb or Bi by 0.4 eV on average, mostly too low, and eight refractive indices were 4% too high."}, "notes": ["Each transition is smeared by 0.1 eV, which limits how well an onset is placed.", "The onsets rest on HSE06's gap, which is too narrow in such halides, and leave out excitons, which lower a real edge and so take back part of that error. In our tests on five, that gap lay from 1.5 eV under the measured edge of absorption to 0.3 above it.", "The remaining notes are on the crystal's structure and ground state.", "The gap of a halide in r²SCAN+rVV10 is typically 25 to 35% too narrow, by our tests.", "With spin–orbit coupling a gap in r²SCAN+rVV10 is usually too narrow, so it needn't be nearer the real one than the gap without."], "values": {"refractive_index_at_long_wavelengths": 1.72, "electronic_permittivity": 2.95, "refractive_index_at_589_nm": 1.76, "birefringence_at_long_wavelengths": 0.003, "birefringence_at_589_nm": 0.004, "abbe_number": 26, "onset_of_direct_absorption_at_1_per_μm_eV": 4.66, "onset_above_band_gap_eV": 0.03, "onset_of_direct_absorption_at_10_per_μm_eV": 5.51, "direct_absorption_at_589_nm_per_μm": 0, "efficiency_of_an_ideal_solar_cell_0.5_μm_thick_by_direct_absorption_percent": 0.0}, "structure": {"cell": {"a": 5.022, "b": 7.202, "c": 25.351}, "sites": [["Cs", "2a", 0, 0, 0], ["K", "4i", 0, 0, 0.2054], ["K", "4i", 0, 0, 0.3986], ["I", "2d", 0.5, 0, 0.5], ["I", "4j", 0.5, 0, 0.1106], ["I", "4j", 0.5, 0, 0.302]], "relaxed_in": "r²SCAN+rVV10", "starting_structure": "a calculated one from the Alexandria database"}, "ground_state": {"method": "r²SCAN+rVV10", "program": "dft", "energy_above_hull_meV_per_atom": 21, "magnetic_order": "none"}, "notes_on_the_results": {"notes": ["Every transition is moved up by 0.38 eV, which without the coupling would make the least direct gap 4.94 eV, as in HSE06. The coupling narrows r²SCAN's least direct gap by 0.31 eV, to 4.25 eV, which the shift makes 4.63 eV. It narrows r²SCAN's band gap by 0.31 eV, and the same change turns the 4.94 eV in HSE06 into 4.63 eV.", "The polarisations' onsets lie close together: their spread, from where one reaches 1 per μm to where all do, is 0.01 eV.", "Up to 12 eV, the mean ε₂, smoothed by 0.1 eV, has peaks of 4.7 at 6.9 eV and 4.5 at 8.5 eV.", "Without the coupling, by the same functional and shift, absorption would reach 1 per μm at 4.95 eV, which is 0.01 eV above its band gap of 4.94 eV; the index at 589 nm would be 1.75; the Abbe number would be 27.0; a film's efficiency would be 0.0%."]}, "run_times": {"this_property": ["r²SCAN single point, 2 runs (10 atoms): 10 s (25 k-points) and 22 s (96 k-points) on 4 vCPUs (Intel Xeon).", "r²SCAN single point with band energies, 2 runs (10 atoms, 25 k-points): 14 s (bands at 4 k-points) and 27 s (bands at 36 k-points) on 4 vCPUs (Intel Xeon).", "HSE06 single point with band energies (10 atoms, 15 k-points, bands at 5 k-points): 19 s on 16 vCPUs (Intel Xeon).", "r²SCAN+SOC single point with band energies (10 atoms, 25 k-points, with a search for the band edges over many further k-points): 23 s on 16 vCPUs (Intel Xeon).", "r²SCAN+SOC single point with independent-particle optics (10 atoms, 48 k-points, 1,296-point k-mesh for the optics, 282 bands): 16 min on 16 vCPUs (Intel Xeon).", "r²SCAN single point with independent-particle optics (10 atoms, 48 k-points, 1,296-point k-mesh for the optics, 141 bands): 2.0 min on 16 vCPUs (Intel Xeon).", "r²SCAN single point with independent-particle optics (10 atoms, 40 k-points, 20-point k-mesh for the optics, 141 bands, k·p interpolation between the k-points): 2.5 min on 4 vCPUs (Intel Xeon).", "Together these used 5.2 vCPU-hours."]}}